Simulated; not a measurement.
{"formula": "NaEuB12", "space_group": "Fm-3m", "property": "plasma frequency and Fermi velocity", "method": {"name": "r²SCAN", "program": "The DFT code and BoltzTraP2 26.3.1", "known_error": "In our tests on 28 metals, its plasma frequencies missed the measured ones by 13% in the median and were mostly too high, most of all in the magnets Fe and FeSn, at 1.7 and 2.6 times the measured."}, "notes": ["BoltzTraP2 interpolated the bands from 4336 irreducible k-points. The sums over the Fermi surface are at 300 K, without spin–orbit coupling. The plasma frequency is Drude's, unscreened. All electrons are taken to have one mean free path λ, which isn't calculated. Correlations that make electrons heavier are left out.", "These are the figures of the magnetic order that is given, and can change much with that order.", "The remaining notes are on the crystal's structure and ground state.", "r²SCAN puts Eu's filled 4f levels too high, which narrows the gap of a compound of divalent Eu or closes it, and its volume can be 5% too small. It also binds trivalent Eu too weakly, by about 0.6 eV for each Eu atom beyond its usual error, in our test against measurement.", "r²SCAN can choose the wrong magnetic order in a metal."], "caution": "Some of these results are doubtful; see the notes after them.", "structure": {"cell": {"a": 8.293}, "sites": [["Na", "4a", 0, 0, 0], ["Eu", "4b", 0.5, 0.5, 0.5], ["B", "48g", 0.1003, 0.25, 0.25]], "relaxed_in": "r²SCAN", "starting_structure": "a calculated one, made by putting other elements into a structure from the Materials Project or the Crystallography Open Database and relaxing it with the learned potential PET-OMat"}, "values": {"plasma_frequency_eV": 1.14, "rms_fermi_velocity_1e5_m_per_s": 2.11, "resistivity_times_mean_free_path_1e-16_ohm_m2": 109}, "ground_state": {"method": "r²SCAN", "program": "dft", "energy_above_hull_meV_per_atom": 0, "magnetic_order": "antiferromagnetic"}, "notes_on_the_results": {"notes": ["On their own k-mesh, these sums have 0.11 states per eV and atom at the Fermi level.", "In this method it has few carriers, whose number rests on a slight overlap of the bands, so these figures are only rough."]}, "run_times": {"this_property": ["r²SCAN single point with band energies, 19 runs (28 atoms, 432 k-points, spin-polarised): from 23 s (bands at 35 k-points) to 2.6 min (bands at 320 k-points) on 16 vCPUs, summing to 21 min.", "BoltzTraP2, band interpolation and Boltzmann transport, 5 runs (28 atoms, 10 bands): from 4 s (35 irreducible k-points) to 21 s (1,513 irreducible k-points) on 4 vCPUs (AMD EPYC), summing to 42 s.", "BoltzTraP2, band interpolation and Boltzmann transport (28 atoms, 10 bands, 4,336 irreducible k-points): 83 s on 32 vCPUs (AMD EPYC).", "Together these used 6.4 vCPU-hours."]}}